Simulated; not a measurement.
{"formula": "RbMnAuCl6", "space_group": "C2", "property": "magnetic ground state among collinear orders", "method": {"name": "r²SCAN+U+rVV10 (U = 1.7 eV on Mn)", "program": "dft", "known_error": "On oxides and halides with a U in our tests, it told rightly whether a magnet has a net moment or is an antiferromagnet in 158 of 184, missed measured ordered moments by 0.3 μB on average, and gave an order to 10 of 11 that really have none. Its competing phases and elements may have used any of our builds. Put on one zero, their energies agreed within 0.13 meV per atom in nine of ten, but about one magnetic run in fifty ended in another state."}, "notes": ["The moments are spins alone, and a site's is that within a sphere whose radius is about 0.4 of its atom's shortest bond.", "A label such as Cl2 counts that element's sites, in the structure's order.", "The values with spin–orbit coupling rest on a further run, with no atom moved and the spins started along c. All the others leave it out.", "In our tests on five chlorides and bromides, the gap in r²SCAN with a U was up to 1.5 eV too narrow."], "caution": "Some of these results are doubtful; see the notes after them.", "structure": {"cell": {"a": 7.033, "b": 10.341, "c": 7.378, "beta": 97.93}, "sites": [["Rb", "2a", 0, 0, 0], ["Mn", "2b", 0, 0.3365, 0.5], ["Au", "2b", 0, 0.7057, 0.5], ["Cl", "4c", 0.142, 0.5427, 0.6835], ["Cl", "4c", 0.1715, 0.2257, 0.7531], ["Cl", "4c", 0.1845, 0.8608, 0.6683]], "relaxed_in": "r²SCAN+U+rVV10 (U = 1.7 eV on Mn)", "starting_structure": "a calculated one from the Alexandria database"}, "values": {"magnetic_order": "ferromagnetic", "kind_of_order_is_decided_in_this_method": false, "net_moment_μB_per_formula_unit": 5.0, "magnetisation_T": 0.22, "site_moments_μB": {"Mn": 4.38, "Cl2": 0.03}, "with_spin_orbit": {"sizes_of_spin_moments_μB": {"Mn": 4.37}, "net_spin_moment_μB_per_formula_unit": 5.0}, "without_it_on_the_same_k_points": {"sizes_of_spin_moments_μB": {"Mn": 4.38}, "net_spin_moment_μB_per_formula_unit": 5.0}, "list_of_orders": [{"order": "spins opposed in all of the Mn–Mn pairs at 6.25 Å and none at 7.38 Å", "energy_meV_per_magnetic_atom": -0.3}, {"order": "spins opposed in all of the Mn–Mn pairs at 6.25 Å and all at 7.38 Å", "energy_meV_per_magnetic_atom": -0.3}, {"order": "spins opposed in half of the Mn–Mn pairs at 6.25 Å and none at 7.38 Å", "energy_meV_per_magnetic_atom": -0.1}, {"order": "spins opposed in half of the Mn–Mn pairs at 6.25 Å and all at 7.38 Å", "energy_meV_per_magnetic_atom": -0.1}, {"order": "parallel spins", "energy_meV_per_magnetic_atom": 0}]}, "ground_state": {"method": "r²SCAN+U+rVV10", "program": "dft", "energy_above_hull_meV_per_atom": 93}, "notes_on_the_results": {"notes": ["By their coarse meshes of k-points, the list's energies can be several meV off.", "The lowest orders that were compared lie within 1 meV per magnetic atom of each other, so in this method the crystal would order only below about 10 K, if at all, unless other pairs of spins couple more strongly.", "The magnetic order is undecided, since the lowest states are too close to rank with confidence. One of them has opposed spins and no net moment, and the values are for another.", "No state is clearly lower than this one, of those found from six collinear starts. The list's distances and energies, per Mn, are from rougher runs with fewer k-points, on the structure relaxed from parallel spins. With the full k-points, and relaxed only where that promised a gain, the best other state lies 0.3 meV per Mn lower. That is so slight that parallel spins are shown by convention. The list leaves out further states, from −0.1 up."]}}